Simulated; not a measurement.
{"formula": "Sr4PdPt3", "space_group": "Pmm2", "property": "relaxed structure and formation energy", "method": {"name": "r²SCAN", "program": "our DFT code", "known_error": "On alloys and other crystals with few anions or none in our tests, it missed measured formation enthalpies by 0.05 eV per atom and volumes by 1.5% on average. Its competing phases and elements may have used any of our builds. Put on one zero, their energies agreed within 0.13 meV per atom in nine of ten, but about one magnetic run in fifty ended in another state."}, "notes": ["A learned potential took the relaxation's first steps, and DFT finished it. No distortion of lower symmetry was looked for, except any that an order of spins or orbitals brings, so the crystal may be unstable against one.", "The values with spin–orbit coupling rest on a further run, with no atom moved. All the others leave it out. In our tests on six compounds, our DFT code and VASP differed by 0.01 eV per atom on average in the coupling's effect on the formation energy.", "The hull is built from a list of measured and predicted phases of these elements, in the same method. Most of those were relaxed by a learned potential and then loosely by DFT, which in a few left the potential's cell as it was.", "In our tests the cohesive energies of 22 transition metals missed by 0.4 eV per atom on average, and a compound carries its elements' errors in proportion.", "The states at the Fermi level are averaged over about 0.1 eV.", "A label such as Sr1 counts that element's sites, in the structure's order.", "The formation energy is relative to fcc Sr (ferromagnetic in r²SCAN, unlike the real metal; the moments lower that metal by about 8 meV per Sr atom), fcc Pd (ferromagnetic in r²SCAN, unlike the real metal; the moments lower that metal by about 10 meV per Pd atom) and fcc Pt.", "Our list of phases has no other structure of this formula, so none was compared."], "values": {"formation_energy_eV_per_atom": -0.808, "energy_above_hull_meV_per_atom": 21, "cohesive_energy_eV_per_atom": 4.35, "band_gap_eV": 0.0, "states_at_fermi_level_per_eV_per_atom": 0.15, "unenhanced_sommerfeld_coefficient_mJ_per_K2_per_mol_of_atoms": 0.35, "density_g_per_cm3": 8.15, "volume_Å3_per_atom": 26.55, "magnetic_order": "none", "formation_energy_with_spin_orbit_eV_per_atom": -0.761, "band_gap_with_spin_orbit_eV": 0.0, "states_at_fermi_level_with_spin_orbit_per_eV_per_atom": 0.16, "dimensions_of_bonding": 3, "is_polar": true, "nearest_neighbours_Å": {"Pd–Pt": 2.74, "Pt–Pt": 2.77, "Sr–Pt": 3.15}, "neighbours": {"Sr1": "6 Pt (2 at 3.15 and 4 at 3.17 Å), 1 Pd at 3.27 Å and 6 Sr (2 at 3.82 and 4 at 3.96 Å)", "Sr2": "7 Pt (6 at 3.18 and 1 at 3.22 Å) and 6 Sr (2 at 3.82 and 4 at 3.92 Å)", "Sr3": "5 Pt (1 at 3.16 and 4 at 3.19 Å), 2 Pd at 3.18 Å and 6 Sr (2 at 3.89 and 4 at 3.92 Å)", "Sr4": "3 Pt (2 at 3.17 and 1 at 3.20 Å), 4 Pd at 3.19 Å and 6 Sr (2 at 3.89 and 4 at 3.96 Å)", "Pd": "2 Pt at 2.74 Å (110° apart) and 7 Sr (2 at 3.18, 4 at 3.19 and 1 at 3.27 Å)", "Pt1": "2 Pd at 2.74 Å (110° apart) and 7 Sr (2 at 3.17, 4 at 3.19 and 1 at 3.22 Å)", "Pt2 and Pt3": "2 Pt at 2.77 Å (109° apart) and 7 Sr at 3.15 to 3.20 Å"}, "lowest_mixture_of_other_formulas": [{"formula": "SrPt", "space_group": "P6_3/mmc", "share_of_atoms": 0.583, "formation_energy_eV_per_atom": -0.902, "structure_is_by_analogy": true}, {"formula": "Sr2Pd3", "space_group": "Cmce", "share_of_atoms": 0.208, "formation_energy_eV_per_atom": -0.644, "structure_is_from": "OQMD"}, {"formula": "Sr3Pt2", "space_group": "R-3", "share_of_atoms": 0.208, "formation_energy_eV_per_atom": -0.808, "structure_is_from": "the Materials Project"}], "energy_above_that_mixture_meV_per_atom": 21}, "structure": {"cell": {"a": 4.232, "b": 4.505, "c": 11.138}, "sites": [["Sr", "1a", 0, 0, 0], ["Sr", "1b", 0, 0.5, 0.2772], ["Sr", "1c", 0.5, 0, 0.4934], ["Sr", "1d", 0.5, 0.5, 0.7776], ["Pd", "1a", 0, 0, 0.7066], ["Pt", "1b", 0, 0.5, 0.566], ["Pt", "1c", 0.5, 0, 0.2096], ["Pt", "1d", 0.5, 0.5, 0.0647]], "relaxed_in": "r²SCAN", "before_relaxation": {"source": "a calculated one from the Alexandria database", "space_group": "Pmm2", "cell": {"a": 4.276, "b": 4.531, "c": 11.184}, "sites": [["Sr", "1a", 0, 0, 0], ["Sr", "1b", 0, 0.5, 0.2785], ["Sr", "1c", 0.5, 0, 0.4938], ["Sr", "1d", 0.5, 0.5, 0.7784], ["Pd", "1a", 0, 0, 0.7077], ["Pt", "1b", 0, 0.5, 0.5662], ["Pt", "1c", 0.5, 0, 0.2093], ["Pt", "1d", 0.5, 0.5, 0.066]]}}, "notes_on_the_results": {"notes": ["The relaxed crystal is itself among the listed phases, one from Alexandria.", "No lower state came from starting with parallel spins.", "It has no gap, as the valence and conduction bands overlap, by at least 0.36 eV.", "With spin–orbit coupling it has no gap, as the valence and conduction bands overlap by at least 0.39 eV. Without it there is none, as they overlap by at least 0.36 eV. The two overlaps come from different k-points, so a change in them needn't all be the coupling's."]}, "run_times": {"relaxation_and_ground_state": ["The learned potential PET-MAD, first guess at the structure, which DFT may not use (8 atoms): 9 s on 4 vCPUs (AMD EPYC).", "Our DFT code, r²SCAN single point, 5 runs (8 atoms): from 11 s (168 k-points, light settings) to 39 s (168 k-points, spin-polarised, light settings) on 4 vCPUs (AMD EPYC), summing to 2.3 min.", "Our DFT code, r²SCAN relaxation (8 atoms, 192 k-points, 6 steps): 17 s on 16 vCPUs (AMD EPYC).", "Our DFT code, r²SCAN single point with band energies, 2 runs (8 atoms, 200 k-points): 22 s (bands at 207 k-points) and 28 s (bands at 632 k-points) on 16 vCPUs (AMD EPYC).", "Our DFT code, r²SCAN single point with band energies, 2 runs (8 atoms, 200 k-points): 25 s (bands at 36 k-points) and 29 s (bands at 27 k-points) on 4 vCPUs (AMD EPYC).", "Our DFT code, r²SCAN single point with density of states (8 atoms, 147 k-points, 1,176-point k-mesh for the density of states): 11 s on 16 vCPUs (AMD EPYC).", "Our DFT code, r²SCAN+SOC single point with density of states (8 atoms, 147 k-points, 1,176-point k-mesh for the density of states): 58 s on 16 vCPUs (AMD EPYC).", "Our DFT code, r²SCAN+SOC single point with band energies (8 atoms, 147 k-points, bands at 16 k-points): 18 s on 16 vCPUs (AMD EPYC).", "Together these used 55 vCPU-minutes."]}}